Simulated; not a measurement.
{"formula": "CsTlSnSe3", "space_group": "C2/m", "property": "electric field gradients and quadrupole couplings", "method": {"name": "r²SCAN+rVV10", "program": "dft", "known_error": "In our tests on 74 crystals, 83 quadrupole couplings of various elements lay typically 10% from the measured ones, and within 25% four times in five, though small ones can be far off."}, "notes": ["The gradients are for atoms at rest. Vzz is the tensor's principal value of largest size. A coupling is the size of eQVzz/h, for the isotope's tabulated quadrupole moment Q (Stone, IAEA, INDC(NDS)-0833, 2021). A site's number counts its element's sites in the structure's order.", "Spin–orbit coupling is left out, which can move the gradients at and beside Tl and Sn. In our tests it moved some heavy elements' by next to nothing, and Bi's in Bi₂Se₃ by over half.", "We haven't compared a gradient at Tl with measurement, so the known error doesn't cover it.", "The remaining notes are on the crystal's structure and ground state.", "The gap in r²SCAN+rVV10 is typically 20 to 30% too narrow, by our tests."], "caution": "Some of these results are doubtful; see the notes after them.", "values": {"sites": {"Cs": {"Vzz_1e21_V_per_m2": 5.6, "asymmetry": 0.3, "Vzz_axis": "at 48° to its shortest bond (to Se)", "isotope": "133Cs", "quadrupole_coupling_size_MHz": 0.465, "highest_NQR_line_MHz": 0.099}, "Tl": {"Vzz_1e21_V_per_m2": 11.8, "asymmetry": 0.81}, "Sn": {"Vzz_1e21_V_per_m2": 10.5, "asymmetry": 0.82}, "Se1": {"Vzz_1e21_V_per_m2": -29.2, "asymmetry": 0.49}, "Se2": {"Vzz_1e21_V_per_m2": 32.4, "asymmetry": 0.09}, "Se3": {"Vzz_1e21_V_per_m2": 35.1, "asymmetry": 0.26}}}, "structure": {"cell": {"a": 13.89, "b": 7.193, "c": 10.259, "beta": 124.8}, "sites": [["Cs", "4i", 0.1988, 0, 0.8346], ["Tl", "4i", 0.3983, 0, 0.6075], ["Sn", "4i", 0.1241, 0, 0.1986], ["Se", "4g", 0, 0.2649, 0], ["Se", "4i", 0.1186, 0, 0.4354], ["Se", "4i", 0.3264, 0, 0.2625]], "relaxed_in": "r²SCAN+rVV10", "starting_structure": "a calculated one, made by putting other elements into a structure from the Materials Project or the Crystallography Open Database and relaxing it with the learned potential PET-OMat"}, "ground_state": {"method": "r²SCAN+rVV10", "program": "dft", "energy_above_hull_meV_per_atom": 5, "magnetic_order": "none"}, "notes_on_the_results": {"notes": ["Where the asymmetry is near 1, Vzz's sign and axis say little."]}, "run_times": {"this_property": ["r²SCAN+rVV10 single point with electric field gradients (12 atoms, 108 k-points): 10 s on 16 vCPUs (AMD EPYC)."]}}